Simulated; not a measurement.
{"formula": "BaZn2SbAs", "space_group": "P4/nmm", "property": "relaxed structure and formation energy", "method": {"name": "r²SCAN", "program": "dft", "known_error": "On compounds other than oxides and halides in our tests, it missed measured formation enthalpies by 0.06 eV per atom and volumes by 1.6% on average. Its competing phases and elements may have used any of our builds. Put on one zero, their energies agreed within 0.13 meV per atom in nine of ten, but about one magnetic run in fifty ended in another state."}, "notes": ["A learned potential took the relaxation's first steps, and DFT finished it. No distortion of lower symmetry was looked for, except any that an order of spins or orbitals brings, so the crystal may be unstable against one.", "The values with spin–orbit coupling rest on a further run, with no atom moved. All the others leave it out.", "The hull is built from a list of measured and predicted phases of these elements, in the same method. Most of those were relaxed by a learned potential and then loosely by DFT, which in a few left the potential's cell as it was.", "The states at the Fermi level are averaged over about 0.1 eV.", "A label such as Zn1 counts that element's sites, in the structure's order.", "Our list of phases has no other structure of this formula, so none was compared."], "values": {"formation_energy_eV_per_atom": -0.631, "energy_above_hull_meV_per_atom": 125, "cohesive_energy_eV_per_atom": 2.71, "band_gap_eV": 0.0, "states_at_fermi_level_per_eV_per_atom": 0.23, "unenhanced_sommerfeld_coefficient_mJ_per_K2_per_mol_of_atoms": 0.54, "density_g_per_cm3": 6.32, "volume_Å3_per_atom": 24.42, "magnetic_order": "none", "formation_energy_with_spin_orbit_eV_per_atom": -0.631, "band_gap_with_spin_orbit_eV": 0.0, "states_at_fermi_level_with_spin_orbit_per_eV_per_atom": 0.23, "dimensions_of_bonding": 3, "is_polar": false, "nearest_neighbours_Å": {"Zn–As": 2.64, "Zn–Sb": 2.76, "Ba–Zn": 3.36}, "neighbours": {"Ba": "9 Zn (1 at 3.36, 4 at 3.64 and 4 at 3.74 Å), 4 As at 3.42 Å and 4 Sb at 3.73 Å [1 more Sb at 4.02 Å]", "Zn1": "4 Sb at 2.79 Å, 4 Zn at 3.47 Å and 4 Ba at 3.64 Å", "Zn2": "4 As at 2.64 Å, 1 Sb at 2.76 Å and 5 Ba (1 at 3.36 and 4 at 3.74 Å)", "Sb": "5 Zn (1 at 2.76 and 4 at 2.79 Å) and 4 Ba at 3.73 Å [1 more Ba at 4.02 Å]", "As": "4 Zn at 2.64 Å and 4 Ba at 3.42 Å [distorted AsZn₄Ba₄ triangular dodecahedron]"}, "lowest_mixture_of_other_formulas": [{"formula": "BaZn2As2", "space_group": "Pnma", "share_of_atoms": 0.5, "formation_energy_eV_per_atom": -0.84, "structure_is_from": "the Materials Project"}, {"formula": "BaZn2Sb2", "space_group": "Pnma", "share_of_atoms": 0.5, "formation_energy_eV_per_atom": -0.673, "structure_is_from": "the Materials Project"}], "energy_above_that_mixture_meV_per_atom": 125}, "structure": {"origin_choice": 2, "cell": {"a": 4.907, "c": 10.141}, "sites": [["Ba", "2c", 0.25, 0.25, 0.2651], ["Zn", "2a", 0.75, 0.25, 0], ["Zn", "2c", 0.25, 0.25, 0.5961], ["Sb", "2c", 0.25, 0.25, 0.8686], ["As", "2b", 0.75, 0.25, 0.5]], "relaxed_in": "r²SCAN", "before_relaxation": {"source": "a calculated one from the Open Quantum Materials Database", "space_group": "P4/nmm", "origin_choice": 2, "cell": {"a": 4.933, "c": 10.246}, "sites": [["Ba", "2c", 0.25, 0.25, 0.2641], ["Zn", "2a", 0.75, 0.25, 0], ["Zn", "2c", 0.25, 0.25, 0.597], ["Sb", "2c", 0.25, 0.25, 0.8676], ["As", "2b", 0.75, 0.25, 0.5]]}}, "notes_on_the_results": {"notes": ["Through its 4 As, Ba shares a face with 1 Zn, edges with 4 Ba and 4 Zn, and corners with 4 Ba (Ba–As–Ba 92°) and 4 Zn. Through its 4 As, Zn2 shares a face with 1 Ba, edges with 4 Ba and 4 Zn, and corners with 4 Ba and 4 Zn (Zn–As–Zn 137°). That count leaves out Sb.", "The formation energy is relative to bcc Ba, hcp Zn, rhombohedral Sb and black As (not its usual form).", "No lower state came from starting with parallel spins."]}, "run_times": {"relaxation_and_ground_state": ["The learned potential PET-MAD, first guess at the structure, which DFT may not use (10 atoms): 11 s on 4 vCPUs (Intel Xeon).", "r²SCAN single point, 5 runs (10 atoms): from 13 s (75 k-points, spin-polarised) to 26 s (128 k-points, spin-polarised, light settings) on 4 vCPUs (Intel Xeon), summing to 94 s.", "r²SCAN relaxation (10 atoms, 192 k-points, 5 steps): 9 s on 16 vCPUs (Intel Xeon).", "r²SCAN single point with band energies (10 atoms, 192 k-points, bands at 121 k-points): 12 s on 16 vCPUs (Intel Xeon).", "r²SCAN single point with density of states (10 atoms, 72 k-points, 576-point k-mesh for the density of states): 18 s on 4 vCPUs (Intel Xeon).", "r²SCAN+SOC single point with density of states (10 atoms, 72 k-points, 576-point k-mesh for the density of states): 48 s on 16 vCPUs (Intel Xeon).", "Together these used 27 vCPU-minutes."]}}